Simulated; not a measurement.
{"formula": "Ba3Pu2O7", "space_group": "C2/m", "property": "electric field gradients and quadrupole couplings", "method": {"name": "r²SCAN+U (U = 1 eV on Pu)", "program": "dft", "known_error": "In our tests on 74 crystals, none a known magnet or with a U, 83 quadrupole couplings lay typically 10% from the measured ones, but small ones can be far off, and in four salts with nearly degenerate d orbitals Fe's Mössbauer splittings were mostly 1.6 to 3 times too large."}, "notes": ["The gradients are for atoms at rest. Vzz is the tensor's principal value of largest size. A coupling is the size of eQVzz/h, for the isotope's tabulated quadrupole moment Q (Stone, IAEA, INDC(NDS)-0833, 2021). A site's number counts its element's sites in the structure's order.", "Spin–orbit coupling is left out, which can move the gradients at and beside Pu. In our tests it moved some heavy elements' by next to nothing, and Bi's in Bi₂Se₃ by over half.", "The gradients are those of the magnetic state, whose order, uneven filling of the orbitals or slight distortion can give a site a gradient or an asymmetry that the structure's symmetry forbids. Where it makes a site's atoms differ, the largest is given. An NQR line leaves out the hyperfine field of that order, which would split it.", "The remaining notes are on the crystal's structure and ground state.", "With spin–orbit coupling a gap in r²SCAN+U is usually too narrow, so it needn't be nearer the real one than the gap without.", "r²SCAN+U can choose the wrong magnetic order, or give one to a crystal that really has none."], "caution": "Some of these results are doubtful; see the notes after them.", "values": {"sites": {"Ba1": {"Vzz_1e21_V_per_m2": 1.51, "asymmetry": 0.22, "isotope": "137Ba", "quadrupole_coupling_size_MHz": 8.64, "highest_NQR_line_MHz": 4.36}, "Ba2": {"Vzz_1e21_V_per_m2": -12.4, "asymmetry": 0.03, "isotope": "137Ba", "quadrupole_coupling_size_MHz": 70.7, "highest_NQR_line_MHz": 35.3}, "Pu": {"Vzz_1e21_V_per_m2": null}, "O1": {"Vzz_1e21_V_per_m2": 1.01, "asymmetry": 0.6, "Vzz_axis": "at 68° to its shortest bond (to Pu)", "isotope": "17O", "quadrupole_coupling_size_MHz": 0.627, "highest_NQR_line_MHz": 0.177}, "O2": {"Vzz_1e21_V_per_m2": -2.39, "asymmetry": 0.16, "Vzz_axis": "towards a neighbouring Pu", "isotope": "17O", "quadrupole_coupling_size_MHz": 1.48, "highest_NQR_line_MHz": 0.441}, "O3": {"Vzz_1e21_V_per_m2": -1.02, "asymmetry": 0.98, "isotope": "17O", "quadrupole_coupling_size_MHz": 0.632, "highest_NQR_line_MHz": 0.168}}}, "structure": {"cell": {"a": 6.284, "b": 6.231, "c": 11.531, "beta": 105.58}, "sites": [["Ba", "2a", 0, 0, 0], ["Ba", "4i", 0.1764, 0, 0.3738], ["Pu", "4i", 0.399, 0, 0.8006], ["O", "2b", 0, 0.5, 0], ["O", "4i", 0.2812, 0, 0.6016], ["O", "8j", 0.1496, 0.2491, 0.8041]], "relaxed_in": "r²SCAN+U (U = 1 eV on Pu)", "starting_structure": "a calculated one from the Alexandria database"}, "ground_state": {"method": "r²SCAN+U", "program": "dft", "energy_above_hull_meV_per_atom": 25, "magnetic_order": "antiferromagnetic"}, "notes_on_the_results": {"notes": ["In 10²¹ V/m², Vzz comes out as −21.2 (asymmetry 0.22) at Pu. That isn't given as a value, since the f shell may be partly filled, and this calculation can't be relied on for which of its orbitals are filled.", "By Löwdin's projections, O1's p orbital along the axis of Vzz holds 1.62 electrons, and the two across it 1.63 each on average; O2's p orbital along the axis of Vzz holds 1.64 electrons, and the two across it 1.64 each on average; O3's p orbital along the axis of Vzz holds 1.61 electrons, and the two across it 1.63 each on average. These counts move charge from anions to cations, so they compare only between sites with like neighbours, and to about 0.03 electron. In our tests an imbalance of under 0.2 electron followed the gradient poorly.", "Where the asymmetry is near 1, Vzz's sign and axis say little.", "The remaining notes are on the crystal's structure and ground state.", "The crystal's relaxation began in space group I4/mmm with 12 atoms in the primitive cell, and didn't keep that symmetry.", "The crystal lies 25 meV per atom above another structure of this formula, one built by analogy in space group Cmcm.", "The ground state's moments on plutonium are the spins alone, without the orbital moments that spin–orbit coupling brings. The real moments on plutonium, and their order, may be quite different, or they may vanish.", "In rougher runs, whose k-points may differ, another magnetic order lies only 1.9 meV per Pu above the one that is given, and has a gap in r²SCAN+U that is about 0.4 eV narrower.", "The electrons with a U may settle in several states, and this is the lowest that a search found in this cell. An order of f orbitals can distort a crystal far more here than it really does."]}, "run_times": {"this_property": ["r²SCAN+U single point with electric field gradients (24 atoms, 90 k-points, spin-polarised): 50 s on 16 vCPUs (Intel Xeon).", "r²SCAN+U single point (24 atoms, 90 k-points, spin-polarised): 78 s on 16 vCPUs (Intel Xeon).", "Together these used 34 vCPU-minutes."]}}